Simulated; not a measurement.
{"series": "The residual resistivity of metals with S on sites of the host, about 3 for each 100 of all the crystal's sites", "what_changes": "the host", "about": "These values are gathered from the members' own records, and the series may have further members that aren't given here. A pair of members is compared in the methods that have both. The methods disagree on it if two put it in opposite orders, each by more than any stated margin, and it's otherwise too close to tell if one is within that margin. Signs are counted likewise. A percentage is null where the mean size is within the margin. Agreement between methods doesn't show that they're right.", "quantities": [{"quantity": "the residual resistivity, in µΩ·cm", "methods_and_checks": ["The Kubo–Greenwood formula on plane-wave DFT in VASP, with our own extrapolation from an added scattering rate η to none, in three random supercells of about 200 sites, with their atoms at rest after relaxations by a learned potential and then PBEsol. The cells' scatter leaves a value unsure by several per cent or more, in all the methods alike, so close members' order is unsure. We didn't calculate whether a crystal would hold so much disorder. We compared about 680 of our results with about 3 defects for each 100 sites, in PBEsol, with the dilute limit by another method and program, which they needn't match exactly. In hosts with ample carriers, about 530 defects with no spin gave a median of 0.99 times that limit, with four fifths between 0.78 and 1.22 times, and all between 0.3 and 2.5. Another 70 weak scatterers, whose limit is under 5 µΩ·cm, gave 0.8 to 2.3 times, and 34 that were run with spin 0.2 to 1.9. In semimetals and other hosts with few carriers, 46 gave 0.1 to 3.3 times. That leaves out the cases that we call unresolved and ten whose guests lay in another place, and no larger amount was compared. The functionals share these errors, so their spread is no bound on them. This method narrowly passed its lab check on crystals. r²SCAN (or PBEsol, for three with moments) was off by a factor of 1.32 on average, where our limit for passing is 1.35, against the measured residual resistivities of 21 crystals with 2 to 26% of vacancies or solutes. It gave 0.6 to 1.3 times the measured value, but 3.5 times for one nitride whose perfect crystal is unstable. It put in the right order all ten pairs that differ only in amount, and whose measured values differ by over 20%. None had interstitials or exchanged atoms, and none was of NiAl, TiN, Ru, Mo, Rh or Ir."], "members": [{"member": "Cu (fcc), with 2.9 for each 100 of all its sites", "r²SCAN": 22.2, "PBEsol": 21.9, "LDA": 21.9}, {"member": "Al (fcc), with 2.9 for each 100 of all its sites", "note": "In the relaxation up to 7 of a cell's atoms on sites moved by over 0.6 Å, so many of its defects may have changed their form, and the name says only how they began.", "r²SCAN": 12.3, "PBEsol": 11.0, "LDA": 10.7}, {"member": "Ir (fcc), with 2.9 for each 100 of all its sites", "note": "A relaxation stopped early, with forces of up to 0.11 eV/Å and pressures of up to 0.1 GPa.", "r²SCAN": 14.4, "PBEsol": 14.4, "LDA": 14.3}, {"member": "Mo (bcc), with 3.0 for each 100 of all its sites", "r²SCAN": 28.6, "PBEsol": 27.0, "LDA": 26.6}, {"member": "Rh (fcc), with 2.9 for each 100 of all its sites", "note": "A relaxation stopped early, with forces of up to 0.11 eV/Å and pressures of up to 0.2 GPa.", "r²SCAN": 12.2, "PBEsol": 12.4, "LDA": 12.3}, {"member": "Ru (hcp), with 3.1 for each 100 of all its sites", "r²SCAN": 27.3, "PBEsol": 27.3, "LDA": 27.0}, {"member": "W (bcc), with 3.0 for each 100 of all its sites", "note": "Spin–orbit coupling, which these values lack, raised the resistivity of a lone defect of their sort by 46% in our other runs.", "r²SCAN": 37.4, "PBEsol": 34.3, "LDA": 33.6}], "agreement": {"margin": 2.0, "all methods": {"on_each_member's_sign": {"agree": 7, "disagree": 0}, "on_each_pair's_order": {"agree": 18, "disagree": 0, "too_close_to_tell": 3}}, "PBEsol against r²SCAN": {"on_each_member's_sign": {"agree": 7, "disagree": 0}, "on_each_pair's_order": {"agree": 18, "disagree": 0, "too_close_to_tell": 3}, "mean_difference": -0.871, "mean_absolute_difference_as_percent_of_the_mean_size": 4.2, "mean_absolute_difference_in_changes_between_members_as_percent_of_their_mean_size": 11.9}, "LDA against r²SCAN": {"on_each_member's_sign": {"agree": 7, "disagree": 0}, "on_each_pair's_order": {"agree": 18, "disagree": 0, "too_close_to_tell": 3}, "mean_difference": -1.14, "mean_absolute_difference_as_percent_of_the_mean_size": 5.3, "mean_absolute_difference_in_changes_between_members_as_percent_of_their_mean_size": 13.9}}}]}